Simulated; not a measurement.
{"formula": "V11Cr", "space_group": "Cmmm", "property": "magnetic moments under pressure", "method": {"name": "r²SCAN, from cells of slightly less and more volume with the shape and atoms relaxed, at 0 K", "program": "dft", "known_error": "In our tests of r²SCAN on three strongly magnetic metals, the net moment's fall with pressure was within 12% of the measured one in two of them, but three times too small in YFe₂, and in 29 crystals whose d ln m/d ln V was 1 or more, another meta-GGA found no magnetic order in half, and typically differed by a factor of two in the rest."}, "notes": ["The remaining notes are on the crystal's structure and ground state.", "r²SCAN puts the magnetic metals Cr, Fe and Co too low in energy beside many of their compounds, so one that has been made can seem unstable, most of all where that element is among its competing phases.", "r²SCAN can give a metal moments that are too large, or that the real one lacks, and can choose the wrong order."], "caution": "Some of these results are doubtful; see the notes after them.", "structure": {"cell": {"a": 4.219, "b": 12.65, "c": 5.959}, "sites": [["V", "2a", 0, 0, 0], ["V", "4i", 0, 0.3342, 0], ["V", "4j", 0, 0.3311, 0.5], ["V", "4l", 0, 0.5, 0.2505], ["V", "8n", 0, 0.1663, 0.2514], ["Cr", "2d", 0, 0, 0.5]], "relaxed_in": "r²SCAN", "starting_structure": "a guess, made by putting other elements into another crystal's structure, and relaxing or resizing it with learned potentials"}, "values": {"log_moment_slope_with_log_volume": 9.78, "hydrostatic_bulk_modulus_GPa": 146}, "ground_state": {"method": "r²SCAN", "program": "dft", "energy_above_hull_meV_per_atom": 5, "magnetic_order": "antiferromagnetic", "kind_of_order_is_decided_in_this_method": false}, "notes_on_the_results": {"notes": ["With 2% less and more volume (steps of 0.02 in ln V), and the shape and atoms relaxed, in the same magnetic order, the pressure changes by +3.11 and −2.72 GPa, which is a bulk modulus of 146 GPa. Each 1% of volume changes a by 0.23%, b by 0.45% and c by 0.31%.", "The integral of the spin density's size, which is 0.68 μB per atom, changes by −19.84% when squeezed and by +19.27% when stretched, so d ln m/d ln V is 9.78.", "Its elastic constants didn't settle whether the structure is mechanically stable, and these results are for it with its symmetry kept.", "The remaining notes are on the crystal's structure and ground state.", "The magnetic order is undecided, since the lowest states are too close to rank with confidence."]}, "run_times": {"this_property": ["r²SCAN relaxation in a fixed cell, 8 runs (24 atoms, 288 k-points, spin-polarised): from 1.9 min (3 steps) to 3.8 min (4 steps) on 16 vCPUs, summing to 22 min."]}}